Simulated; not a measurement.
{"series": "Dopants on 6.25% of the N sites of InN (2.0×10²¹ cm⁻³)", "what_changes": "the dopant", "about": "These values are gathered from the members' own records, and the series may have further members that aren't given here. A pair of members is compared in the methods that have both. The methods disagree on it if two put it in opposite orders, each by more than any stated margin, and it's otherwise too close to tell if one is within that margin. Signs are counted likewise. A percentage is null where the mean size is within the margin. Agreement between methods doesn't show that they're right.", "quantities": [{"quantity": "free electrons for each dopant, with holes negative", "methods_and_checks": ["Plane-wave PAW calculations in VASP 6.6.1 (our patched build) of ordered supercells with the undoped lattice, on r²SCAN's structures (with rVV10 in a layered host), with no spin–orbit coupling. Our own script unfolds their bands onto the host's."], "members": [{"member": "O", "note": "In r²SCAN a band edge isn't well defined.", "HSE06": 1.0, "r²SCAN": 1.0, "TASK": 1.0, "LAK": 1.0}, {"member": "S", "note": "In r²SCAN a band edge isn't well defined.", "HSE06": 1.0, "r²SCAN": 1.0, "TASK": 1.0, "LAK": 1.0}, {"member": "Se", "note": "In r²SCAN a band edge isn't well defined.", "HSE06": 1.0, "r²SCAN": 1.0, "TASK": 1.0, "LAK": 1.0}, {"member": "Te", "note": "In r²SCAN a band edge isn't well defined.", "HSE06": 1.0, "r²SCAN": 1.0, "TASK": 1.0, "LAK": 1.0}], "agreement": {"margin": 0.15, "all methods": {"on_each_member's_sign": {"agree": 4, "disagree": 0}, "on_each_pair's_order": {"agree": 0, "disagree": 0, "too_close_to_tell": 6}}, "r²SCAN against HSE06": {"on_each_member's_sign": {"agree": 4, "disagree": 0}, "on_each_pair's_order": {"agree": 0, "disagree": 0, "too_close_to_tell": 6}, "mean_difference": 0.0, "mean_absolute_difference_as_percent_of_the_mean_size": 0.0, "mean_absolute_difference_in_changes_between_members_as_percent_of_their_mean_size": null}, "TASK against HSE06": {"on_each_member's_sign": {"agree": 4, "disagree": 0}, "on_each_pair's_order": {"agree": 0, "disagree": 0, "too_close_to_tell": 6}, "mean_difference": 0.0, "mean_absolute_difference_as_percent_of_the_mean_size": 0.0, "mean_absolute_difference_in_changes_between_members_as_percent_of_their_mean_size": null}, "LAK against HSE06": {"on_each_member's_sign": {"agree": 4, "disagree": 0}, "on_each_pair's_order": {"agree": 0, "disagree": 0, "too_close_to_tell": 6}, "mean_difference": 0.0, "mean_absolute_difference_as_percent_of_the_mean_size": 0.0, "mean_absolute_difference_in_changes_between_members_as_percent_of_their_mean_size": null}}}, {"quantity": "the change in the gap between the host's band edges, at the undoped lattice, in eV", "methods_and_checks": ["Plane-wave PAW calculations in VASP 6.6.1 (our patched build) of ordered supercells with the undoped lattice, on r²SCAN's structures (with rVV10 in a layered host), with no spin–orbit coupling. Our own script unfolds their bands onto the host's. None of these functionals has the carriers' dynamical screening, which narrows a real doped crystal's gap, and only the hybrid has part of their exchange. The gap's narrowing by carriers missed our check: for Si in β-Ga₂O₃ and Zn in GaAs, HSE06 gave only about 12% of that inferred from measurements, and the meta-GGAs about 5%. For 11 isovalent dopants in tetrahedral hosts and In₂O₃, HSE06's change of gap, with the lattice free, always had the measured sign, and a median error of 0.02 eV, or 18% (15 to 34% in the meta-GGAs). It missed our check on the differences between one host's dopants. The array's shape matters. For 147 dopants in two shapes of cell, scaled to one concentration, r²SCAN's change of gap differed by a median of 0.012 eV (28% of it), and for one in ten by over 0.04 eV, or more than its own size. The edges are the host's own, at Γ and at Γ, and each is the mean of any states that the dopant splits, at one k-point of the cell. Its own states, a split-off one or another valley may lie further into the gap."], "members": [{"member": "O", "note": "In r²SCAN a band edge isn't well defined.", "HSE06": -0.31, "TASK": -0.22, "LAK": -0.189}, {"member": "S", "note": "In r²SCAN a band edge isn't well defined.", "HSE06": -0.086, "TASK": -0.009, "LAK": 0.042}, {"member": "Se", "note": "In r²SCAN a band edge isn't well defined.", "HSE06": -0.128, "TASK": -0.053, "LAK": 0.01}, {"member": "Te", "note": "In r²SCAN a band edge isn't well defined.", "HSE06": -0.421, "TASK": -0.319, "LAK": -0.246}], "agreement": {"margin": 0.01, "all methods": {"on_each_member's_sign": {"agree": 2, "disagree": 1, "too_close_to_tell": 1}, "on_each_pair's_order": {"agree": 6, "disagree": 0}}, "TASK against HSE06": {"on_each_member's_sign": {"agree": 3, "disagree": 0, "too_close_to_tell": 1}, "on_each_pair's_order": {"agree": 6, "disagree": 0}, "mean_difference": 0.086, "mean_absolute_difference_as_percent_of_the_mean_size": 36.4, "mean_absolute_difference_in_changes_between_members_as_percent_of_their_mean_size": 7.9}, "LAK against HSE06": {"on_each_member's_sign": {"agree": 2, "disagree": 1, "too_close_to_tell": 1}, "on_each_pair's_order": {"agree": 6, "disagree": 0}, "mean_difference": 0.141, "mean_absolute_difference_as_percent_of_the_mean_size": 59.5, "mean_absolute_difference_in_changes_between_members_as_percent_of_their_mean_size": 14.5}}}, {"quantity": "the Fermi level's depth into the conduction band, in eV", "methods_and_checks": ["Plane-wave PAW calculations in VASP 6.6.1 (our patched build) of ordered supercells with the undoped lattice, on r²SCAN's structures (with rVV10 in a layered host), with no spin–orbit coupling. Our own script unfolds their bands onto the host's. The rise of the absorption edge, or of the Fermi level over the valence edge, missed our check: for 10 donors in oxides and GaN, HSE06's was always above the measured one, by a median of 0.24 eV, or 82%, and the meta-GGAs' by 0.23 to 0.29 eV. It had the right order in 39 of the 41 pairs of one lab's samples that differ by over 0.05 eV. Between two shapes of cell, for 120 donors and acceptors in r²SCAN, the dopant's effect on the Fermi level differed by a median of 0.006 eV (2% of its depth), and for one in ten by over 0.04 eV (9%). Its effect on the mass differed by under 4% of the mass for nine in ten."], "members": [{"member": "O", "note": "In r²SCAN a band edge isn't well defined.", "HSE06": 2.127, "TASK": 2.041, "LAK": 1.986}, {"member": "S", "note": "In r²SCAN a band edge isn't well defined.", "HSE06": 2.106, "TASK": 2.016, "LAK": 1.964}, {"member": "Se", "note": "In r²SCAN a band edge isn't well defined.", "HSE06": 2.104, "TASK": 2.013, "LAK": 1.961}, {"member": "Te", "note": "In r²SCAN a band edge isn't well defined.", "HSE06": 2.055, "TASK": 1.963, "LAK": 1.917}], "agreement": {"margin": 0.03, "all methods": {"on_each_member's_sign": {"agree": 4, "disagree": 0}, "on_each_pair's_order": {"agree": 3, "disagree": 0, "too_close_to_tell": 3}}, "TASK against HSE06": {"on_each_member's_sign": {"agree": 4, "disagree": 0}, "on_each_pair's_order": {"agree": 3, "disagree": 0, "too_close_to_tell": 3}, "mean_difference": -0.0897, "mean_absolute_difference_as_percent_of_the_mean_size": 4.3, "mean_absolute_difference_in_changes_between_members_as_percent_of_their_mean_size": 8.7}, "LAK against HSE06": {"on_each_member's_sign": {"agree": 4, "disagree": 0}, "on_each_pair's_order": {"agree": 3, "disagree": 0, "too_close_to_tell": 3}, "mean_difference": -0.141, "mean_absolute_difference_as_percent_of_the_mean_size": 6.7, "mean_absolute_difference_in_changes_between_members_as_percent_of_their_mean_size": 7.3}}}, {"quantity": "the electrons' optical mass, in free electron masses", "methods_and_checks": ["Plane-wave PAW calculations in VASP 6.6.1 (our patched build) of ordered supercells with the undoped lattice, on r²SCAN's structures (with rVV10 in a layered host), with no spin–orbit coupling. Our own script unfolds their bands onto the host's. The masses missed our check against measured plasma energies: for 10 pairs of host and dopant, HSE06's median error was 32%, and the meta-GGAs' 19 to 34%. In HSE06, Mo in In₂O₃ got no mass, and counts as a miss. P in Ge was within 1%, Sn in In₂O₃ about 10% too light, C in GaAs 45% too heavy, and Nb in SrTiO₃ 65% too light. Two labs' masses for Al in ZnO themselves differ by a factor of 1.8. Between two shapes of cell, for 120 donors and acceptors in r²SCAN, the dopant's effect on the Fermi level differed by a median of 0.006 eV (2% of its depth), and for one in ten by over 0.04 eV (9%). Its effect on the mass differed by under 4% of the mass for nine in ten."], "members": [{"member": "O", "note": "In r²SCAN a band edge isn't well defined.", "HSE06": 0.51, "r²SCAN": 0.575, "TASK": 0.524, "LAK": 0.555}, {"member": "S", "note": "In r²SCAN a band edge isn't well defined.", "HSE06": 0.515, "r²SCAN": 0.577, "TASK": 0.528, "LAK": 0.559}, {"member": "Se", "note": "In r²SCAN a band edge isn't well defined.", "HSE06": 0.517, "r²SCAN": 0.58, "TASK": 0.532, "LAK": 0.561}, {"member": "Te", "note": "In r²SCAN a band edge isn't well defined.", "HSE06": 0.523, "r²SCAN": 0.59, "TASK": 0.543, "LAK": 0.572}], "agreement": {"margin": 0.04, "all methods": {"on_each_member's_sign": {"agree": 4, "disagree": 0}, "on_each_pair's_order": {"agree": 0, "disagree": 0, "too_close_to_tell": 6}}, "r²SCAN against HSE06": {"on_each_member's_sign": {"agree": 4, "disagree": 0}, "on_each_pair's_order": {"agree": 0, "disagree": 0, "too_close_to_tell": 6}, "mean_difference": 0.0642, "mean_absolute_difference_as_percent_of_the_mean_size": 12.4, "mean_absolute_difference_in_changes_between_members_as_percent_of_their_mean_size": null}, "TASK against HSE06": {"on_each_member's_sign": {"agree": 4, "disagree": 0}, "on_each_pair's_order": {"agree": 0, "disagree": 0, "too_close_to_tell": 6}, "mean_difference": 0.0155, "mean_absolute_difference_as_percent_of_the_mean_size": 3.0, "mean_absolute_difference_in_changes_between_members_as_percent_of_their_mean_size": null}, "LAK against HSE06": {"on_each_member's_sign": {"agree": 4, "disagree": 0}, "on_each_pair's_order": {"agree": 0, "disagree": 0, "too_close_to_tell": 6}, "mean_difference": 0.0455, "mean_absolute_difference_as_percent_of_the_mean_size": 8.8, "mean_absolute_difference_in_changes_between_members_as_percent_of_their_mean_size": null}}}, {"quantity": "the electrons' optical mass over that of the undoped host's rigid bands with as many, less one, in %", "methods_and_checks": ["Plane-wave PAW calculations in VASP 6.6.1 (our patched build) of ordered supercells with the undoped lattice, on r²SCAN's structures (with rVV10 in a layered host), with no spin–orbit coupling. Our own script unfolds their bands onto the host's. Between two shapes of cell, for 120 donors and acceptors in r²SCAN, the dopant's effect on the Fermi level differed by a median of 0.006 eV (2% of its depth), and for one in ten by over 0.04 eV (9%). Its effect on the mass differed by under 4% of the mass for nine in ten."], "members": [{"member": "O", "note": "In r²SCAN a band edge isn't well defined.", "HSE06": -2.0, "r²SCAN": 0.0, "TASK": 0.0, "LAK": 0.0}, {"member": "S", "note": "In r²SCAN a band edge isn't well defined.", "HSE06": -1.0, "r²SCAN": 0.0, "TASK": 1.0, "LAK": 1.0}, {"member": "Se", "note": "In r²SCAN a band edge isn't well defined.", "HSE06": -1.0, "r²SCAN": 1.0, "TASK": 1.0, "LAK": 1.0}, {"member": "Te", "note": "In r²SCAN a band edge isn't well defined.", "HSE06": 0.0, "r²SCAN": 2.0, "TASK": 4.0, "LAK": 3.0}], "agreement": {"margin": 8.0, "all methods": {"on_each_member's_sign": {"agree": 0, "disagree": 0, "too_close_to_tell": 4}, "on_each_pair's_order": {"agree": 0, "disagree": 0, "too_close_to_tell": 6}}, "r²SCAN against HSE06": {"on_each_member's_sign": {"agree": 0, "disagree": 0, "too_close_to_tell": 4}, "on_each_pair's_order": {"agree": 0, "disagree": 0, "too_close_to_tell": 6}, "mean_difference": 1.75, "mean_absolute_difference_as_percent_of_the_mean_size": null, "mean_absolute_difference_in_changes_between_members_as_percent_of_their_mean_size": null}, "TASK against HSE06": {"on_each_member's_sign": {"agree": 0, "disagree": 0, "too_close_to_tell": 4}, "on_each_pair's_order": {"agree": 0, "disagree": 0, "too_close_to_tell": 6}, "mean_difference": 2.5, "mean_absolute_difference_as_percent_of_the_mean_size": null, "mean_absolute_difference_in_changes_between_members_as_percent_of_their_mean_size": null}, "LAK against HSE06": {"on_each_member's_sign": {"agree": 0, "disagree": 0, "too_close_to_tell": 4}, "on_each_pair's_order": {"agree": 0, "disagree": 0, "too_close_to_tell": 6}, "mean_difference": 2.25, "mean_absolute_difference_as_percent_of_the_mean_size": null, "mean_absolute_difference_in_changes_between_members_as_percent_of_their_mean_size": null}}}, {"quantity": "the rise of the vertical absorption edge with electrons, at the undoped lattice, in eV", "methods_and_checks": ["Plane-wave PAW calculations in VASP 6.6.1 (our patched build) of ordered supercells with the undoped lattice, on r²SCAN's structures (with rVV10 in a layered host), with no spin–orbit coupling. Our own script unfolds their bands onto the host's. None of these functionals has the carriers' dynamical screening, which narrows a real doped crystal's gap, and only the hybrid has part of their exchange. The rise of the absorption edge, or of the Fermi level over the valence edge, missed our check: for 10 donors in oxides and GaN, HSE06's was always above the measured one, by a median of 0.24 eV, or 82%, and the meta-GGAs' by 0.23 to 0.29 eV. It had the right order in 39 of the 41 pairs of one lab's samples that differ by over 0.05 eV."], "members": [{"member": "O", "note": "In r²SCAN a band edge isn't well defined.", "HSE06": 2.101, "r²SCAN": 2.126, "TASK": 2.093, "LAK": 2.057}, {"member": "S", "note": "In r²SCAN a band edge isn't well defined.", "HSE06": 2.304, "r²SCAN": 2.321, "TASK": 2.28, "LAK": 2.266}, {"member": "Se", "note": "In r²SCAN a band edge isn't well defined.", "HSE06": 2.259, "r²SCAN": 2.287, "TASK": 2.232, "LAK": 2.231}, {"member": "Te", "note": "In r²SCAN a band edge isn't well defined.", "HSE06": 1.918, "r²SCAN": 2.008, "TASK": 1.915, "LAK": 1.93}], "agreement": {"margin": 0.03, "all methods": {"on_each_member's_sign": {"agree": 4, "disagree": 0}, "on_each_pair's_order": {"agree": 6, "disagree": 0}}, "r²SCAN against HSE06": {"on_each_member's_sign": {"agree": 4, "disagree": 0}, "on_each_pair's_order": {"agree": 6, "disagree": 0}, "mean_difference": 0.04, "mean_absolute_difference_as_percent_of_the_mean_size": 1.9, "mean_absolute_difference_in_changes_between_members_as_percent_of_their_mean_size": 16.9}, "TASK against HSE06": {"on_each_member's_sign": {"agree": 4, "disagree": 0}, "on_each_pair's_order": {"agree": 6, "disagree": 0}, "mean_difference": -0.0155, "mean_absolute_difference_as_percent_of_the_mean_size": 0.7, "mean_absolute_difference_in_changes_between_members_as_percent_of_their_mean_size": 6.7}, "LAK against HSE06": {"on_each_member's_sign": {"agree": 4, "disagree": 0}, "on_each_pair's_order": {"agree": 6, "disagree": 0}, "mean_difference": -0.0245, "mean_absolute_difference_as_percent_of_the_mean_size": 1.4, "mean_absolute_difference_in_changes_between_members_as_percent_of_their_mean_size": 13.5}}}, {"quantity": "the lattice's mean linear strain over the dopants' density, in Å³", "methods_and_checks": ["r²SCAN in VASP 6.6.1 (our patched build): the stress of an ordered supercell, relaxed at the undoped lattice, over the host's stiffness. Against measured lattices, for 17 dopants in Si, Ge, diamond, GaAs, GaSb and two oxides, the median error in the strain over the dopants' density was 0.25 Å³, or 9%, with every sign right, which passed our check. In those oxides, Nb's in SrTiO₃ was 1% too large, and Sn's in In₂O₃ 37% too small. It has no layered host."], "members": [{"member": "O", "note": "In r²SCAN a band edge isn't well defined.", "r²SCAN": 1.07}, {"member": "S", "note": "In r²SCAN a band edge isn't well defined.", "r²SCAN": 6.2}, {"member": "Se", "note": "In r²SCAN a band edge isn't well defined.", "r²SCAN": 7.56}, {"member": "Te", "note": "In r²SCAN a band edge isn't well defined.", "r²SCAN": 9.87}]}, {"quantity": "the scattering potential for electrons, in eV Å³", "methods_and_checks": ["Plane-wave PAW calculations in VASP 6.6.1 (our patched build) of ordered supercells with the undoped lattice, on r²SCAN's structures (with rVV10 in a layered host), with no spin–orbit coupling. Our own script unfolds their bands onto the host's. The array folds host states near the conduction edge onto each other, and the dopant's self-consistent potential mixes them. The scattering potential is the root-mean-square matrix element between those that first become nearly level, about 1.44 eV from the edge and 0.55 Å⁻¹ apart, times the cell's volume. Where a second band is nearly level at the same wavevector, the mean includes the element with it too, which may be zero by symmetry. In the Born approximation the rate of scattering between them goes as its square. It isn't a mobility, and says nothing of scattering between other states. It's left out where the dopant mixes them strongly with further levels. It hasn't been checked against measurements."], "members": [{"member": "O", "note": "In r²SCAN a band edge isn't well defined.", "HSE06": 45.0, "TASK": 39.0, "LAK": 39.0}, {"member": "S", "note": "In r²SCAN a band edge isn't well defined.", "HSE06": 39.0, "TASK": 41.0, "LAK": 34.0}, {"member": "Se", "note": "In r²SCAN a band edge isn't well defined.", "HSE06": 50.0, "TASK": 52.0, "LAK": 42.0}, {"member": "Te", "note": "In r²SCAN a band edge isn't well defined.", "HSE06": 89.0, "TASK": 88.0, "LAK": 74.0}], "agreement": {"margin": 10.0, "all methods": {"on_each_member's_sign": {"agree": 4, "disagree": 0}, "on_each_pair's_order": {"agree": 3, "disagree": 0, "too_close_to_tell": 3}}, "TASK against HSE06": {"on_each_member's_sign": {"agree": 4, "disagree": 0}, "on_each_pair's_order": {"agree": 4, "disagree": 0, "too_close_to_tell": 2}, "mean_difference": -0.75, "mean_absolute_difference_as_percent_of_the_mean_size": 4.9, "mean_absolute_difference_in_changes_between_members_as_percent_of_their_mean_size": 17.4}, "LAK against HSE06": {"on_each_member's_sign": {"agree": 4, "disagree": 0}, "on_each_pair's_order": {"agree": 3, "disagree": 0, "too_close_to_tell": 3}, "mean_difference": -8.5, "mean_absolute_difference_as_percent_of_the_mean_size": 15.2, "mean_absolute_difference_in_changes_between_members_as_percent_of_their_mean_size": 20.6}}}]}